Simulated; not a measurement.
{"formula": "RhSb3", "space_group": "Im-3", "property": "relaxed structure and ground state", "method": {"name": "BEEF-vdW", "program": "VASP 6.6.1", "in_general": "The crystal is relaxed with density functional theory in VASP, a plane-wave PAW code, using BEEF-vdW, a nonlocal van der Waals functional that was trained on molecules, solids and surfaces, with spin. DFT starts from a learned potential's guess (PET-MAD or PET-OMat) where that lies near the starting structure, and from the starting structure too where the guess goes far. A few collinear magnetic orders are tried wherever a moment survives, and the relaxation keeps the starting symmetry unless such an order lowers it. All this is at 0 K, for perfectly ordered crystals, without zero-point energy, spin–orbit coupling or a Hubbard U. VASP gives the energies, forces and stresses, and our own optimiser moves the atoms and the cell, with the stress corrected for the finite cutoff."}, "structure": {"cell": {"a": 9.449}, "sites": [["Rh", "8c", 0.25, 0.25, 0.25], ["Sb", "24g", 0, 0.1544, 0.3401]], "relaxed_in": "BEEF-vdW", "starting_structure": "a measured one from the Crystallography Open Database", "before_relaxation": {"space_group": "Im-3", "cell": {"a": 9.232}, "sites": [["Rh", "8c", 0.25, 0.25, 0.25], ["Sb", "24g", 0, 0.1517, 0.342]]}}, "values": {"volume_Å3_per_atom": 26.36, "density_g_per_cm3": 7.37, "formation_energy_eV_per_atom": -0.332, "band_gap_eV": 0.0, "magnetic_order": "none"}, "measured": ["Measured at an unlisted temperature: a = 9.232 Å (Acta Chemica Scandinavica A 28, 99, 1974; COD 9015265). The relaxed volume is 7.2% larger. In the measured cell, the relaxed fractional coordinates put every atom within 0.03 Å of its measured place."], "notes_on_the_results": {"notes": ["Relaxed RhSb₃: space group Im-3, 16 atoms in the primitive cell, 26.36 Å³ per atom, 7.37 g/cm³", "Neighbours: Rh has 6 Sb at 2.67 Å [octahedron, angles 85 to 95°]. Sb has 2 Rh at 2.67 Å and 2 Sb at 2.92 and 3.02 Å.", "Formation energy: −0.332 eV per atom, from fcc Rh (space group Fm-3m) and rhombohedral Sb (space group R-3m).", "Magnetism: no moments survive from a start with parallel spins.", "Band gap (BEEF-vdW): none, or under 0.05 eV, as the valence and conduction bands touch or nearly do. The density of states at the Fermi level, averaged over about 0.1 eV, is under 0.02 per eV per atom."]}, "run_times": {"this_calculation": ["VASP, BEEF-vdW single point, 2 runs (16 atoms): 2.2 min (5×5×5 k-mesh) and 3.5 min (3×3×3 k-mesh, spin-polarised, light settings) on 32 vCPUs.", "The learned potential PET-OMat, finite-difference Hessian to precondition DFT's relaxation (16 atoms): 11 s on 4 vCPUs (AMD EPYC).", "VASP, BEEF-vdW relaxation (16 atoms, 4×4×4 k-mesh, 3 steps): 6.0 min on 32 vCPUs (AMD EPYC).", "VASP, BEEF-vdW single point with band energies (16 atoms, 5×5×5 k-mesh, bands at 81 k-points): 9.8 min on 32 vCPUs (Intel Xeon).", "Together these used 11 vCPU-hours."]}}